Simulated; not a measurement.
{"formula": "Ca2Pd3Cu", "space_group": "R-3m", "property": "electric field gradients and quadrupole couplings", "method": {"name": "r²SCAN", "program": "our DFT code", "known_error": "In our tests on 74 crystals, 83 quadrupole couplings of various elements lay typically 10% from the measured ones, and within 25% four times in five, though small ones can be far off."}, "notes": ["The gradients are for atoms at rest. Vzz is the tensor's principal value of largest size. A coupling is the size of eQVzz/h, for the isotope's tabulated quadrupole moment Q (Stone, IAEA, INDC(NDS)-0833, 2021).", "The gradient at Pd is what is left of large parts that cancel. In our repeats of gradients over 0.3 × 10²¹ V/m² that passed our other checks, our DFT code's and VASP's sizes differed by over a quarter at 3 of 36 sites of Pd and 12 of 55 of Pt."], "caution": "Some of these results are doubtful; see the notes after them.", "values": {"sites": {"Ca": {"Vzz_1e21_V_per_m2": -0.24, "asymmetry": 0.0, "isotope": "43Ca", "quadrupole_coupling_size_MHz": 0.235, "highest_NQR_line_MHz": 0.05}, "Pd": {"Vzz_1e21_V_per_m2": -12.4, "asymmetry": 0.48, "isotope": "105Pd", "quadrupole_coupling_size_MHz": 198, "highest_NQR_line_MHz": 56.9}, "Cu": {"Vzz_1e21_V_per_m2": -5.13, "asymmetry": 0.0, "Vzz_axis": "along c", "isotope": "63Cu", "quadrupole_coupling_size_MHz": 27.3, "highest_NQR_line_MHz": 13.6}}}, "structure": {"cell": {"a": 5.506, "c": 12.482}, "sites": [["Ca", "6c", 0, 0, 0.3728], ["Pd", "9d", 0.5, 0, 0.5], ["Cu", "3a", 0, 0, 0]], "relaxed_in": "r²SCAN", "starting_structure": "a calculated one from the Alexandria database"}, "ground_state": {"method": "r²SCAN", "program": "our DFT code", "energy_above_hull_meV_per_atom": 0, "magnetic_order": "none"}, "notes_on_the_results": {"notes": ["By Löwdin's projections, Cu's d orbitals hold 9.76 electrons, and dxy + dx²−y² − (dxz + dyz)/2 − dz² is +0.03, with z along the axis of Vzz. These counts move charge from anions to cations, so they compare only between sites with like neighbours, and to about 0.03 electron. A positive imbalance makes Vzz more positive, but uneven p orbitals, which aren't counted, often outweigh it.", "At Ca and Pd, a coarser mesh of k-points may change the gradient by up to a quarter, or by 0.04 × 10²¹ V/m² where it is small."]}, "run_times": {"this_property": ["Our DFT code, r²SCAN single point with electric field gradients (6 atoms, 16×16×16 k-mesh): 15 s on 16 vCPUs (AMD EPYC).", "Our DFT code, r²SCAN single point with electric field gradients (6 atoms, 12×12×12 k-mesh): 28 s on 4 vCPUs (AMD EPYC).", "Our DFT code, r²SCAN single point (6 atoms, 1,024 k-points): 14 s on 4 vCPUs (AMD EPYC).", "Together these used 6.8 vCPU-minutes."]}}